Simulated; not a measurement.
{"formula": "Cs3Bi2Br9", "space_group": "P-3m1", "property": "band gap under pressure", "method": {"name": "r²SCAN+rVV10, from cells of slightly less and more volume with the shape and atoms relaxed, at 0 K", "program": "dft", "known_error": "In our tests of r²SCAN on nine mostly stiff crystals without moments, the gap's dE/d ln V was on average 1.0 eV from the measured one and its dE/dP 7 meV per GPa, though a soft crystal's error per GPa can be many times that."}, "notes": ["The slopes leave out spin–orbit coupling, which can change them.", "The remaining notes are on the crystal's structure and ground state.", "Without spin–orbit coupling, the gap in r²SCAN+rVV10 of a compound of Pb, Bi or Po can be far wider than the real one, as it is in PbTe and Bi₂Te₃.", "With spin–orbit coupling a gap in r²SCAN+rVV10 is usually too narrow, so it needn't be nearer the real one than the gap without."], "structure": {"cell": {"a": 7.896, "c": 9.795}, "sites": [["Cs", "1a", 0, 0, 0], ["Cs", "2d", "1/3", "2/3", 0.3359], ["Bi", "2d", "1/3", "2/3", 0.8067], ["Br", "3e", 0.5, 0, 0], ["Br", "6i", 0.1638, 0.8362, 0.6591]], "relaxed_in": "r²SCAN+rVV10", "starting_structure": "a calculated one from the Materials Project"}, "values": {"gap_slope_with_pressure_meV_per_GPa": -129, "gap_slope_with_log_volume_eV": 2.03, "least_direct_gap_slope_with_log_volume_eV": 1.55, "hydrostatic_bulk_modulus_GPa": 15.8}, "measured": ["Measured: bulk modulus 12 GPa (powder, synchrotron XRD in diamond anvil cell).", "Measured: bulk modulus 12.3 GPa (powder)."], "ground_state": {"method": "r²SCAN+rVV10", "program": "dft", "energy_above_hull_meV_per_atom": 0, "band_gap_eV": 2.76, "band_gap_with_spin_orbit_eV": 1.91, "magnetic_order": "none"}, "notes_on_the_results": {"notes": ["With 2% less and more volume (steps of 0.02 in ln V), and the shape and atoms relaxed, the pressure changes by +0.34 and −0.29 GPa, which is a bulk modulus of 15.8 GPa. Each 1% of volume changes a by 0.36% and c by 0.28%.", "The r²SCAN+rVV10 gap changes by −41 meV when squeezed and by +41 meV when stretched, so dE/d ln V is 2.03 eV and dE/dP is −128.6 meV per GPa.", "The least direct gap changes by −31 meV when squeezed and by +32 meV when stretched, so its dE/d ln V is 1.55 eV and its dE/dP is −98.4 meV per GPa.", "The remaining notes are on the crystal's structure and ground state.", "The crystal's relaxation began in space group C2/c with 28 atoms in the primitive cell, and ended within 0.03 Å of the higher symmetry of space group P-3m1."]}, "run_times": {"this_property": ["r²SCAN+rVV10 relaxation in a fixed cell, 5 runs (14 atoms, 100 k-points): from 9 s to 29 s (both of those: 4 steps) on 16 vCPUs, summing to 73 s.", "r²SCAN+rVV10 single point with band energies, 3 runs (14 atoms, 18 k-points, bands at 16 k-points): 26 to 27 s each on 4 vCPUs (Intel Xeon), summing to 79 s.", "Together these used 25 vCPU-minutes."]}}